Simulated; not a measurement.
{"material": "amorphous SiO₂/largely crystalline HfO₂ with an oxide layer of 50% Hg and 50% La", "family": "dipole layers between amorphous silica and largely crystalline hafnia", "design": {"dopant": "La", "codopant": "Hg", "share": 50}, "added_cations_1e14_per_cm2": {"Hg": 3.63, "La": 3.63}, "method": "Learned potentials made this structure. NEP89 quenched the two films, and PET-MAD relaxed them, and then, with every mass set to 25 u, melted the middle of the stack at 5000 K, held it at 3200 K for 4.5 ps, cooled it to 1400 K in 9 ps and then to 100 K, and relaxed it. r²SCAN at 500 eV (PAW, Γ point, dipole correction) then relaxed it for up to 12 steps, towards 0.12 eV/Å. Atoms tagged 0 stayed where the potentials put them, and those tagged 2 moved as one body. The undoped stacks' and crystalline oxides' values were calculated beforehand in the DFT code, with the same PAW files. A threshold shift is the vacuum step of a blank, which is the same stack with a layer of HfO₂, less this stack's.", "check_against_measurements": "This method missed its check: for six elements, differences between mean shifts were 0.32 V off, where 0.25 was allowed and predicting no change gives 0.44. That supports a large change's direction, and not its size. The other quantities are unchecked. No measured shift was compared for Hg.", "limits": "There is no silicon channel, gate metal or fixed charge, and the layer was put at the interface by hand. The potentials have no explicit long-range electrostatics. PET-MAD's energies favour large dipoles more than r²SCAN's do, so it probably exaggerates differences between layers. The slab's free faces can set its gap. The melt's height is fixed by an assumed volume for each oxide, which the added thickness mostly repeats.", "note": "This is one small glass. Its step scatters from glass to glass by 0.6 to 1.2 V, depending on the layer, so only the mean of many is a prediction. A state's shares are as the DFT code divides it among the atoms, and another division would give other shares.", "zero_of_the_shifts": "The blank only adds HfO₂ to HfO₂, which should shift nothing, yet its vacuum step lies 0.26 ± 0.05 V from that of the stack with no layer, for an unknown cause. So the zero of these shifts is unsure by about that much, and those from the blank were mostly more negative than the measured ones.", "r2SCAN": {"vacuum_step_hafnia_less_silica_eV": -1.69, "slab_gap_eV": 2.299, "highest_filled_state_shares": {"O": 0.94, "Si": 0.03, "Hf": 0.0, "Hg": 0.01, "La": 0.02}, "lowest_empty_state_shares": {"O": 0.48, "Si": 0.02, "Hf": 0.03, "Hg": 0.43, "La": 0.03}, "threshold_shift_V": 0.588, "largest_force_left_eV_per_angstrom": 1.456, "dopants": {"Hg": {"effective_coordination_number": 2.19, "oxygen_bond_angstrom": 2.045, "share_of_its_oxygens_on_Si": 0.38, "share_of_its_oxygens_on_Hf": 0.62}, "La": {"effective_coordination_number": 5.76, "oxygen_bond_angstrom": 2.4, "share_of_its_oxygens_on_Si": 0.43, "share_of_its_oxygens_on_Hf": 0.67}}, "Si_O_Si_bridges": 41, "oxygens_on_one_Si": 14, "O_O_bonds": 0}, "structure_from_the_learned_potentials": {"cell_angstrom": [10.5, 10.5, 29.0], "elements": "O Si O Si O O Si Si O Si O Si O O O O Si O O O O Si Si O O O Si O O O O O Si O O O O Si O O O O Si O O Si Si Si O O O Si O O Si O O O O O O Si Si O O O O O Si Si Si Si O O O O O Hf O Hf O Hf O O O O Hf O O O Hf O O O Hf Hf O O O O O Hf O O O Hf O O O O O Hf Hf Hf Hf Hf Hf O O Hf O O O O Hf Hf O Hf O O Hf O Hf O O O O Hf Hf Hf O O O O O O Hg Hg O La O La Hg La O O O O La O Hg O", "tags": "110001111000001110101000011001101010100010010100000011001001111111111100121211121111221212211211111221221222122112122122212212122222111122121211111111111111111111", "positions_angstrom": [[2.323, 8.806, 10.952], [2.517, 1.958, 10.579], [5.775, 4.204, 5.379], [0.482, 7.724, 6.022], [7.397, 4.171, 7.389], [2.817, 3.317, 9.675], [7.184, 1.358, 10.534], [2.539, 8.304, 12.543], [2.613, 4.262, 13.349], [7.151, 4.893, 5.942], [1.87, 5.605, 8.258], [2.647, 4.184, 8.268], [4.549, 8.046, 6.28], [10.038, 4.964, 7.254], [6.838, 2.524, 9.445], [5.814, 6.344, 11.072], [5.744, 7.247, 9.734], [0.224, 9.252, 5.478], [7.295, 7.821, 9.702], [6.677, 8.81, 7.393], [6.089, 1.356, 11.736], [1.114, 0.074, 5.931], [10.056, 5.0, 5.623], [2.691, 8.866, 8.183], [0.391, 0.531, 7.299], [3.954, 2.247, 14.531], [1.59, 5.471, 13.02], [0.072, 7.45, 7.598], [1.223, 1.496, 5.149], [10.078, 5.788, 9.659], [9.104, 10.312, 15.728], [8.544, 4.627, 5.118], [3.181, 9.332, 9.697], [0.797, 4.043, 5.142], [1.344, 2.1, 14.042], [3.434, 2.932, 5.434], [7.123, 10.412, 9.721], [5.918, 7.465, 6.911], [4.088, 4.281, 7.533], [10.306, 6.548, 5.14], [1.456, 8.851, 13.585], [8.363, 1.619, 7.484], [0.286, 5.98, 8.278], [0.455, 4.984, 11.946], [2.669, 10.062, 5.984], [6.987, 6.078, 12.249], [9.507, 0.617, 8.106], [7.537, 9.067, 8.739], [5.611, 6.534, 8.204], [2.092, 7.518, 5.97], [8.942, 9.605, 8.211], [4.738, 3.371, 6.336], [9.996, 0.118, 12.235], [9.957, 0.942, 9.563], [7.131, 2.637, 7.874], [1.788, 3.089, 7.396], [8.304, 5.438, 11.526], [5.706, 2.26, 7.107], [6.842, 6.506, 5.974], [7.399, 7.324, 13.22], [3.083, 0.518, 9.855], [10.032, 1.25, 11.14], [3.78, 6.569, 16.804], [2.495, 6.676, 12.443], [0.761, 5.98, 14.315], [4.674, 8.532, 9.812], [8.533, 1.948, 11.277], [0.966, 2.038, 11.059], [2.748, 2.647, 13.49], [9.83, 5.947, 11.25], [1.808, 2.898, 5.758], [3.081, 8.616, 6.618], [3.742, 5.444, 18.111], [2.035, 9.005, 23.878], [9.068, 5.532, 20.227], [5.535, 9.003, 23.874], [8.854, 7.928, 19.335], [5.594, 3.968, 18.417], [6.428, 5.01, 13.359], [3.786, 2.606, 23.44], [0.018, 10.491, 18.061], [0.4, 1.228, 19.649], [9.26, 7.641, 15.728], [5.678, 7.935, 19.696], [3.788, 4.075, 22.049], [7.288, 4.074, 22.058], [3.749, 1.449, 19.771], [2.044, 6.562, 23.822], [2.08, 5.342, 20.245], [0.285, 4.078, 22.061], [7.285, 2.601, 23.444], [2.306, 0.747, 16.372], [7.454, 0.003, 18.253], [9.035, 6.561, 23.829], [3.892, 6.837, 19.758], [1.957, 3.994, 18.744], [5.446, 10.419, 16.206], [3.278, 2.063, 12.025], [4.051, 0.197, 18.222], [2.039, 3.754, 23.87], [7.29, 1.349, 21.858], [5.736, 9.414, 18.098], [3.794, 6.604, 21.864], [0.278, 1.352, 21.863], [5.417, 2.597, 19.895], [5.538, 5.193, 22.346], [0.283, 9.324, 22.064], [7.288, 6.602, 21.867], [6.875, 5.557, 18.034], [3.784, 9.323, 22.057], [9.034, 3.753, 23.878], [0.249, 6.348, 16.167], [4.232, 1.506, 16.378], [3.787, 7.855, 23.45], [0.202, 6.79, 19.57], [0.285, 7.857, 23.457], [9.036, 5.194, 22.354], [5.559, 0.092, 20.208], [5.537, 1.31, 23.81], [7.286, 7.854, 23.454], [3.784, 1.349, 21.858], [9.061, 0.615, 20.287], [7.288, 9.321, 22.06], [5.537, 6.559, 23.823], [8.96, 9.05, 17.375], [0.284, 2.606, 23.448], [7.078, 8.216, 17.148], [5.536, 10.437, 22.341], [0.288, 6.604, 21.872], [9.034, 9.005, 23.882], [2.034, 10.441, 22.347], [5.533, 3.752, 23.87], [7.33, 6.63, 19.68], [4.883, 6.143, 15.784], [3.536, 2.834, 18.089], [0.555, 5.402, 18.091], [2.034, 1.314, 23.814], [9.034, 10.441, 22.348], [7.206, 1.307, 19.777], [2.039, 5.194, 22.348], [2.025, 0.088, 20.12], [9.032, 1.311, 23.821], [2.095, 7.776, 19.631], [5.457, 5.384, 20.227], [9.342, 4.857, 15.896], [4.166, 7.905, 17.725], [7.275, 0.891, 15.091], [6.619, 2.945, 13.647], [10.022, 7.456, 11.672], [7.118, 6.349, 15.449], [2.277, 6.902, 16.379], [9.682, 8.74, 13.419], [8.739, 3.867, 17.507], [2.093, 9.28, 17.693], [2.023, 2.604, 20.163], [4.06, 8.708, 13.01], [5.736, 2.884, 16.793], [0.451, 2.68, 18.175], [0.292, 1.535, 15.869], [0.183, 7.872, 17.717], [5.007, 10.3, 12.382], [7.585, 3.067, 18.931]]}, "structure_after_r2SCAN": {"cell_angstrom": [10.5, 10.5, 29.0], "elements": "O Si O Si O O Si Si O Si O Si O O O O Si O O O O Si Si O O O Si O O O O O Si O O O O Si O O O O Si O O Si Si Si O O O Si O O Si O O O O O O Si Si O O O O O Si Si Si Si O O O O O Hf O Hf O Hf O O O O Hf O O O Hf O O O Hf Hf O O O O O Hf O O O Hf O O O O O Hf Hf Hf Hf Hf Hf O O Hf O O O O Hf Hf O Hf O O Hf O Hf O O O O Hf Hf Hf O O O O O O Hg Hg O La O La Hg La O O O O La O Hg O", "tags": "110001111000001110101000011001101010100010010100000011001001111111111100121211121111221212211211111221221222122112122122212212122222111122121211111111111111111111", "positions_angstrom": [[2.308, 8.966, 10.945], [2.584, 1.933, 10.434], [5.775, 4.204, 5.379], [0.482, 7.724, 6.022], [7.397, 4.171, 7.389], [2.894, 3.339, 9.652], [7.266, 1.335, 10.492], [2.415, 8.341, 12.491], [2.969, 4.306, 12.806], [7.151, 4.893, 5.942], [1.87, 5.605, 8.258], [2.647, 4.184, 8.268], [4.549, 8.046, 6.28], [10.038, 4.964, 7.254], [6.807, 2.494, 9.455], [5.787, 6.286, 10.989], [5.72, 7.257, 9.7], [0.224, 9.252, 5.478], [7.274, 7.834, 9.715], [6.677, 8.81, 7.393], [6.233, 1.195, 11.795], [1.114, 0.074, 5.931], [10.056, 5.0, 5.623], [2.691, 8.866, 8.183], [0.391, 0.531, 7.299], [4.164, 2.301, 14.244], [1.749, 5.398, 12.776], [0.072, 7.45, 7.598], [1.223, 1.496, 5.149], [10.007, 5.798, 9.618], [8.898, 10.436, 15.419], [8.544, 4.627, 5.118], [3.19, 9.361, 9.658], [0.797, 4.043, 5.142], [1.516, 2.442, 13.874], [3.434, 2.932, 5.434], [7.148, 10.39, 9.755], [5.918, 7.465, 6.911], [4.088, 4.281, 7.533], [10.306, 6.548, 5.14], [1.263, 8.774, 13.519], [8.363, 1.619, 7.484], [0.286, 5.98, 8.278], [0.504, 4.948, 11.812], [2.669, 10.062, 5.984], [6.985, 6.102, 12.123], [9.507, 0.617, 8.106], [7.537, 9.067, 8.739], [5.611, 6.534, 8.204], [2.092, 7.518, 5.97], [8.942, 9.605, 8.211], [4.738, 3.371, 6.336], [10.112, 0.42, 12.404], [9.912, 0.836, 9.617], [7.131, 2.637, 7.874], [1.788, 3.089, 7.396], [8.316, 5.4, 11.5], [5.706, 2.26, 7.107], [6.842, 6.506, 5.974], [7.333, 7.381, 13.044], [3.136, 0.538, 9.689], [10.097, 1.355, 11.131], [3.863, 6.505, 16.463], [2.451, 6.741, 12.229], [1.086, 5.598, 14.226], [4.665, 8.54, 9.827], [8.565, 2.021, 11.226], [1.037, 2.077, 10.906], [2.952, 2.736, 13.234], [9.842, 5.922, 11.209], [1.808, 2.898, 5.758], [3.081, 8.616, 6.618], [3.805, 5.342, 17.717], [2.154, 8.856, 23.487], [9.173, 5.416, 19.803], [5.654, 8.854, 23.483], [8.978, 7.893, 19.096], [5.736, 3.856, 18.1], [6.434, 5.019, 13.245], [3.905, 2.456, 23.049], [0.109, 10.408, 17.632], [0.52, 1.139, 19.247], [9.392, 7.786, 15.428], [5.75, 7.81, 19.453], [3.907, 3.926, 21.658], [7.406, 3.925, 21.667], [3.85, 1.355, 19.406], [2.163, 6.413, 23.432], [2.171, 5.197, 19.839], [0.404, 3.929, 21.67], [7.404, 2.452, 23.054], [2.444, 0.53, 15.881], [7.53, -0.086, 17.911], [9.154, 6.412, 23.438], [3.984, 6.691, 19.41], [2.101, 3.898, 18.287], [5.541, 10.314, 15.831], [3.397, 1.927, 11.853], [4.124, 0.088, 17.872], [2.158, 3.605, 23.479], [7.408, 1.2, 21.468], [5.795, 9.296, 17.918], [3.913, 6.454, 21.473], [0.397, 1.203, 21.472], [5.548, 2.467, 19.534], [5.657, 5.043, 21.955], [0.402, 9.174, 21.673], [7.407, 6.452, 21.476], [6.97, 5.426, 17.67], [3.903, 9.174, 21.666], [9.152, 3.603, 23.487], [0.342, 6.363, 15.857], [4.286, 1.3, 16.023], [3.906, 7.705, 23.06], [0.339, 6.646, 19.251], [0.404, 7.708, 23.067], [9.154, 5.044, 21.963], [5.682, -0.042, 19.805], [5.656, 1.16, 23.419], [7.404, 7.704, 23.063], [3.903, 1.199, 21.467], [9.194, 0.514, 19.874], [7.406, 9.172, 21.669], [5.656, 6.41, 23.433], [9.063, 8.983, 17.169], [0.403, 2.456, 23.057], [7.208, 8.035, 17.093], [5.655, 10.288, 21.95], [0.406, 6.455, 21.481], [9.152, 8.855, 23.491], [2.153, 10.291, 21.956], [5.652, 3.602, 23.48], [7.45, 6.576, 19.296], [4.908, 6.035, 15.406], [3.751, 2.742, 17.657], [0.703, 5.31, 17.678], [2.153, 1.164, 23.424], [9.153, 10.292, 21.957], [7.336, 1.22, 19.433], [2.157, 5.045, 21.957], [2.121, -0.013, 19.704], [9.15, 1.161, 23.43], [2.22, 7.65, 19.306], [5.563, 5.203, 19.805], [9.26, 5.079, 15.644], [4.323, 7.794, 17.42], [7.429, 1.303, 15.698], [6.153, 3.142, 12.771], [10.011, 7.423, 11.663], [7.168, 6.392, 15.308], [2.371, 6.96, 16.101], [9.465, 8.877, 13.205], [8.944, 3.83, 17.192], [2.201, 9.147, 17.374], [2.15, 2.509, 19.715], [3.897, 8.735, 13.104], [6.031, 2.653, 16.4], [0.619, 2.559, 17.696], [0.405, 1.348, 15.419], [0.258, 7.779, 17.478], [4.912, 10.254, 12.444], [7.723, 2.956, 18.555]]}, "run_times": ["melt and quench of 2 cells with the learned potential PET-MAD, 64 runs (162 atoms): 2,483 to 5,645 s each on 4 vCPUs (AMD EPYC, Intel Xeon).", "r²SCAN relaxation, 117 runs (162 atoms): 129 to 1,489 s each on 16 vCPUs (AMD EPYC, Intel Xeon).", "HSE06 single point, 3 runs (162 atoms): 426 to 849 s each on 16 vCPUs (AMD EPYC, Intel Xeon)."]}